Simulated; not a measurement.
{"formula": "VFe3Co2", "space_group": "C2/m", "property": "electric field gradients and quadrupole couplings", "method": {"name": "r²SCAN", "program": "dft", "known_error": "In our tests on 74 crystals, none a known magnet or with a U, 83 quadrupole couplings lay typically 10% from the measured ones, but small ones can be far off, and in four salts with nearly degenerate d orbitals Fe's Mössbauer splittings were mostly 1.6 to 3 times too large."}, "notes": ["The gradients are for atoms at rest. Vzz is the tensor's principal value of largest size. A coupling is the size of eQVzz/h, for the isotope's tabulated quadrupole moment Q (Stone, IAEA, INDC(NDS)-0833, 2021). A site's number counts its element's sites in the structure's order.", "The gradients are those of the magnetic state, whose order, uneven filling of the orbitals or slight distortion can give a site a gradient or an asymmetry that the structure's symmetry forbids. Where it makes a site's atoms differ, the largest is given. An NQR line leaves out the hyperfine field of that order, which would split it.", "The remaining notes are on the crystal's structure and ground state.", "r²SCAN puts the magnetic metals Cr, Fe and Co too low in energy beside many of their compounds, so one that has been made can seem unstable, most of all where that element is among its competing phases.", "r²SCAN can give a metal moments that are too large, or that the real one lacks, and can choose the wrong order."], "caution": "Some of these results are doubtful; see the notes after them.", "structure": {"cell": {"a": 14.559, "b": 2.876, "c": 8.048, "beta": 123.73}, "sites": [["V", "4i", 0.0849, 0, 0.4551], ["Fe", "4i", 0.0836, 0, 0.9555], ["Fe", "4i", 0.2494, 0, 0.8714], ["Fe", "4i", 0.4164, 0, 0.7935], ["Co", "4i", 0.2491, 0, 0.3732], ["Co", "4i", 0.4161, 0, 0.2923]], "relaxed_in": "r²SCAN", "starting_structure": "a calculated one from the Alexandria database"}, "values": {"sites": {"V": {"Vzz_1e21_V_per_m2": 1.2, "asymmetry": 0.57, "Vzz_axis": "at 76° to its shortest bond (to Fe)", "isotope": "51V", "quadrupole_coupling_size_MHz": 1.51, "highest_NQR_line_MHz": 0.313}, "Fe1": {"Vzz_1e21_V_per_m2": 2.43, "asymmetry": 0.29}, "Fe2": {"Vzz_1e21_V_per_m2": 0.58, "asymmetry": 0.49}, "Fe3": {"Vzz_1e21_V_per_m2": 0.59, "asymmetry": 0.12}, "Co1": {"Vzz_1e21_V_per_m2": -0.8, "asymmetry": 0.61, "isotope": "59Co", "quadrupole_coupling_size_MHz": 8.13, "highest_NQR_line_MHz": 1.67}, "Co2": {"Vzz_1e21_V_per_m2": 0.95, "asymmetry": 0.86, "isotope": "59Co", "quadrupole_coupling_size_MHz": 9.7, "highest_NQR_line_MHz": 1.91}}}, "ground_state": {"method": "r²SCAN", "program": "dft", "energy_above_hull_meV_per_atom": 85, "magnetic_order": "ferrimagnetic"}, "notes_on_the_results": {"notes": ["By Löwdin's projections, V's d orbitals hold 4.00 electrons, and dxy + dx²−y² − (dxz + dyz)/2 − dz² is +0.08, with z along the axis of Vzz. These counts move charge from anions to cations, so they compare only between sites with like neighbours, and to about 0.03 electron. A positive imbalance makes Vzz more positive, but uneven p orbitals, which aren't counted, often outweigh it.", "At Fe1, Fe2, Fe3, Co1 and Co2, a coarser mesh of k-points may change the gradient by up to a quarter, or by 0.04 × 10²¹ V/m² where it is small.", "Where the asymmetry is near 1, Vzz's sign and axis say little."]}, "run_times": {"this_property": ["r²SCAN single point with electric field gradients, 2 runs (12 atoms, spin-polarised): 35 s (648 k-points) and 92 s (1,536 k-points) on 16 vCPUs (AMD EPYC).", "r²SCAN single point (12 atoms, 648 k-points, spin-polarised): 1.7 min on 16 vCPUs (Intel Xeon).", "Together these used 61 vCPU-minutes."]}}